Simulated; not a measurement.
{"formula": "CrB", "space_group": "Pnma", "property": "electric field gradients and quadrupole couplings", "method": {"name": "r²SCAN", "program": "dft", "known_error": "In our tests on 74 crystals, none a known magnet or with a U, 83 quadrupole couplings lay typically 10% from the measured ones, but small ones can be far off, and in four salts with nearly degenerate d orbitals Fe's Mössbauer splittings were mostly 1.6 to 3 times too large."}, "notes": ["The gradients are for atoms at rest. Vzz is the tensor's principal value of largest size. A coupling is the size of eQVzz/h, for the isotope's tabulated quadrupole moment Q (Stone, IAEA, INDC(NDS)-0833, 2021).", "The gradients are those of the magnetic state, whose order, uneven filling of the orbitals or slight distortion can give a site a gradient or an asymmetry that the structure's symmetry forbids. Where it makes a site's atoms differ, the largest is given. An NQR line leaves out the hyperfine field of that order, which would split it.", "The remaining notes are on the crystal's structure and ground state.", "r²SCAN puts the magnetic metals Cr, Fe and Co too low in energy beside many of their compounds, so one that has been made can seem unstable, most of all where that element is among its competing phases.", "r²SCAN can give a metal moments that are too large, or that the real one lacks, and can choose the wrong order."], "caution": "Some of these results are doubtful; see the notes after them.", "values": {"sites": {"Cr": {"Vzz_1e21_V_per_m2": 1.33, "asymmetry": 0.69, "isotope": "53Cr", "quadrupole_coupling_size_MHz": 4.84, "highest_NQR_line_MHz": 2.6}, "B": {"Vzz_1e21_V_per_m2": 0.12, "asymmetry": 0.56, "Vzz_axis": "at 81° to its shortest bond (to B)", "isotope": "11B", "quadrupole_coupling_size_MHz": 0.121, "highest_NQR_line_MHz": 0.064}}}, "structure": {"cell": {"a": 5.481, "b": 2.928, "c": 4.202}, "sites": [["Cr", "4c", 0.1753, 0.25, 0.1228], ["B", "4c", 0.035, 0.25, 0.6104]], "relaxed_in": "r²SCAN", "starting_structure": "a calculated one from the Alexandria database"}, "ground_state": {"method": "r²SCAN", "program": "dft", "energy_above_hull_meV_per_atom": 32, "magnetic_order": "antiferromagnetic"}, "notes_on_the_results": {"notes": ["By Löwdin's projections, B's p orbital along the axis of Vzz holds 0.89 electrons, and the two across it 0.89 each on average. These counts move charge from anions to cations, so they compare only between sites with like neighbours, and to about 0.03 electron. In our tests an imbalance of under 0.2 electron followed the gradient poorly.", "At Cr, a coarser mesh of k-points may change the gradient by up to a quarter, or by 0.04 × 10²¹ V/m² where it is small.", "The remaining notes are on the crystal's structure and ground state.", "The crystal lies 32 meV per atom above another structure of this formula, one from the Materials Project in space group I4_1/amd.", "In its magnetic order, a distortion strains the crystal by up to 0.3%, which is averaged out in the structure that is given."]}, "run_times": {"this_property": ["r²SCAN single point with electric field gradients, 2 runs (16 atoms, spin-polarised): 85 s (672 k-points) and 2.1 min (1,344 k-points) on 16 vCPUs (AMD EPYC).", "r²SCAN single point (16 atoms, 672 k-points, spin-polarised): 1.8 min on 16 vCPUs (AMD EPYC).", "Together these used 85 vCPU-minutes."]}}